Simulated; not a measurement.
{"formula": "Sr7GeN6", "space_group": "Pbcn", "property": "point defect", "of": {"defect": "interstitial Sr"}, "method": {"name": "r²SCAN supercell at one k-point, searched from several starting structures in PBEsol, corrected for its size, and set against HSE06's band edges", "program": "VASP 6.6.1, with our DFT code for the band edges and the permittivity, and pydefect 0.10.1 for the correction"}, "notes": ["Charges from +2 to 0 were calculated, in a supercell of 112 atoms whose images lie 13.1 Å apart. There, at one mean-value k-point, away from Γ, VASP relaxed six defect structures with PBEsol, and then, with r²SCAN, the best at each charge that the defect held. A relaxation stops, often at its first step in the second functional, once it is predicted to gain under 4 meV more in the first or 8 meV in the second, and that gain is counted. One that runs out of steps may have up to 50 meV left. The size correction (after Kumagai and Oba) uses a static permittivity of 17 to 20 by axis.", "Aligned by the mean electrostatic potential, HSE06's valence-band top lies 0.53 eV below r²SCAN's, and its conduction-band bottom 0.03 eV below r²SCAN's, whose gap is 1.65 eV with the supercell's settings. Unless it is said below, a deep level stays put while those edges move, so its depth changes by that edge's shift.", "Only its likeliest places were calculated, so a lower one may have been missed. Only the nearest neighbours are listed, so longer bonds may be left out.", "The remaining notes are on the crystal's structure and ground state.", "The gap in r²SCAN is typically 20 to 30% too narrow, by our tests."], "caution": "Some of these results are doubtful; see the notes after them.", "values": {"host_band_gap_eV": 2.15, "stable_charges": [2, 1, 0], "further_charges_may_be_stable": true, "transition_levels": [{"charges": "+2/+1", "above_valence_band_eV": 2.1, "below_conduction_band_eV": 0.05, "kind": "shallow donor"}, {"charges": "+1/0", "above_valence_band_eV": 2.14, "below_conduction_band_eV": 0.01, "kind": "shallow donor"}], "formation_energy_with_fermi_level_at_valence_band_top_eV": {"+2": -0.37, "+1": 1.73, "0": 3.88}, "formation_energy_with_fermi_level_in_mid_gap_eV": 1.78, "growth_for_these_energies": {"chemical_potentials_from_elements_at_0_K_eV": {"Sr": -0.54}, "in_equilibrium_with": ["solid Sr₂N from the Materials Project", "solid Sr₃GeN₃ from OQMD"]}}, "structure": {"cell": {"a": 11.555, "b": 6.565, "c": 13.832}, "sites": [["Sr", "4c", 0, 0.0624, 0.25], ["Sr", "8d", 0.0383, 0.2367, 0.5211], ["Sr", "8d", 0.205, 0.3914, 0.1228], ["Sr", "8d", 0.2253, 0.3555, 0.8741], ["Ge", "4c", 0, 0.5725, 0.25], ["N", "8d", 0.0448, 0.4043, 0.3559], ["N", "8d", 0.1264, 0.2572, 0.7091], ["N", "8d", 0.1661, 0.0945, 0.9975]], "relaxed_in": "r²SCAN", "starting_structure": "a measured one from the Crystallography Open Database"}, "ground_state": {"method": "r²SCAN", "program": "our DFT code", "energy_above_hull_meV_per_atom": 0, "magnetic_order": "none"}, "notes_on_the_results": {"notes": ["The level (+2/+1) is shallow: no deeper state of its electron was found by a search that began in PBEsol, and a hydrogen-like model with a calculated band mass of 0.31 free-electron masses binds it by roughly 0.05 eV. The level (+1/0) is shallow: no deeper state of its electron was found by a search that began in PBEsol, and a hydrogen-like model with a calculated band mass of 0.31 free-electron masses binds it by roughly 0.012 eV.", "At a charge of +2, it has 4 N at 2.53 to 2.64 Å and 3 Sr at 2.87 to 2.93 Å, and one Sr atom has moved 1.5 Å away from it.", "By these energies the crystal can't form from N₂ at 1000 K and 1 bar (−1.03 eV for N), so the growth that needs the least of that gas is taken, whether or not it is the best. From its element at 0 K, whatever else that would form, it costs 0.54 eV less.", "No run was made at a negative charge, since the search stops where PBEsol shows no level of the defect's own for more electrons, so such a state isn't ruled out.", "With the Fermi level less than 0.18 eV above the valence-band top its energy is below zero, so it would form until it had pushed the Fermi level back."], "on_the_method": {"known_error": "This sort of defect wasn't checked systematically, but donors' levels deeper than 0.1 eV were 0.4 eV from measured ones on average, and anion vacancies' 0.6 eV; formation energies were 0.5 eV off for Schottky and Frenkel pairs, nearly all in halides, and a like calculation of neutral oxygen vacancies was 0.8 eV off."}}, "run_times": {"this_property": ["Our DFT code, r²SCAN single point (56 atoms, 8 k-points): 30 s on 4 vCPUs (AMD EPYC).", "Our DFT code, HSE06 single point with band energies (56 atoms, 6 k-points, bands at 1 k-point): 3.9 min on 32 vCPUs (AMD EPYC).", "Our DFT code, r²SCAN single point with band energies (56 atoms, 45 k-points, bands at 4 k-points): 21 s on 16 vCPUs (AMD EPYC).", "Our DFT code, r²SCAN DFPT Γ-point phonons, permittivity and Born charges with their ground state (56 atoms, 16 k-points, further k-points of its own for the field's response): 6.5 min on 16 vCPUs (AMD EPYC).", "pydefect, finite-size charge corrections, 5 runs: 2 s each on 4 vCPUs (AMD EPYC), summing to 10 s.", "Its runs, timed or not, include those on the perfect crystal, and any on an element, but not those behind its hull of competing phases."]}}